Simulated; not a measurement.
{"formula": "Ba6Bi3Sb", "space_group": "P2_1/c", "property": "effective masses", "method": {"name": "r²SCAN+rVV10 without spin–orbit coupling or phonons, as the bare bands' conductivity masses, averaged over each edge's carriers at 300 K", "program": "The DFT code and BoltzTraP2 26.3.1"}, "notes": ["A carrier's mass is the harmonic mean over directions.", "The distance to the next band is the least at one k-point, among the states within 0.1 eV of the edge.", "Spin–orbit coupling on its heavy atoms can change the masses markedly.", "The remaining notes are on the crystal's structure and ground state.", "The ground state's two gaps alone don't show whether spin–orbit coupling has inverted the bands.", "Without spin–orbit coupling, the gap in r²SCAN+rVV10 of a compound of Pb, Bi or Po can be far wider than the real one, as it is in PbTe and Bi₂Te₃.", "With spin–orbit coupling a gap in r²SCAN+rVV10 is usually too narrow, unless the bands are inverted, so it needn't be nearer the real one than the gap without."], "caution": "Some of these results are doubtful; see the notes after them.", "values": {"electron_mass_mₑ": 0.21, "electron_masses_by_direction_mₑ": {"at 13° from the normal to the ab plane": 0.19, "at 13° from a": 0.21, "along b": 0.23}, "electron_density_of_states_mass_mₑ": 0.19, "effective_density_of_conduction_states_at_300_K_per_cm3": 2.2e+18, "conduction_bottom_at": "Γ", "distance_to_the_next_conduction_band_eV": 0.54, "hole_mass_mₑ": 3.7, "hole_masses_by_direction_mₑ": {"at 13° from a": 2.6, "along b": 3.8, "at 13° from the normal to the ab plane": 6.6}, "hole_density_of_states_mass_mₑ": 5.0, "effective_density_of_valence_states_at_300_K_per_cm3": 2.8e+20, "valence_top_at": "Γ", "distance_to_the_next_valence_band_eV": 0.0}, "structure": {"cell": {"a": 8.68, "b": 9.332, "c": 14.899, "beta": 125.49}, "sites": [["Ba", "4e", 0.1108, 0.1832, 0.4275], ["Ba", "4e", 0.2457, 0.6869, 0.4255], ["Ba", "4e", 0.4102, 0.0845, 0.2517], ["Bi", "2a", 0, 0, 0], ["Bi", "4e", 0.2209, 0.0826, 0.7493], ["Sb", "2d", 0.5, 0, 0.5]], "relaxed_in": "r²SCAN+rVV10", "starting_structure": "a calculated one from the Alexandria database"}, "ground_state": {"method": "r²SCAN+rVV10", "program": "dft", "energy_above_hull_meV_per_atom": 89, "magnetic_order": "none"}, "notes_on_the_results": {"notes": ["Spin–orbit coupling may invert these bands, which would make these masses false."], "on_the_method": {"known_error": "We have no test on bands as narrow as its holes', whose masses depend strongly on the functional, and whose real carriers often hop as small polarons."}}, "run_times": {"this_property": ["r²SCAN+rVV10 single point with band energies, 6 runs (20 atoms, 24 k-points): from 20 s (bands at 22 k-points) to 2.4 min (bands at 320 k-points) on 16 vCPUs (AMD EPYC), summing to 7.7 min.", "BoltzTraP2, band interpolation and Boltzmann transport (20 atoms, 14 bands, 516 irreducible k-points): 16 s on 4 vCPUs (AMD EPYC).", "Together these used 2.1 vCPU-hours."]}}